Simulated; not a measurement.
{"formula": "Cs3As2Cl9", "space_group": "P-3m1", "property": "dielectric response", "method": {"name": "r²SCAN perturbation theory for the field, and r²SCAN+rVV10 finite displacements for the vibrations, at 0 K", "program": "dft", "known_error": "In our tests against measurements, in r²SCAN, electronic permittivities of main-group and closed-shell compounds were typically 4% too high (65 crystals), and static ones under 20 were 4% off (85, mostly measured at room temperature)."}, "notes": ["The indices and the reflectance, at normal incidence, hold well below the gap and above the vibrations, and the polarisability is by Clausius and Mossotti's relation. A single permittivity is a mean over directions, and the single index and the reflectance follow from the mean electronic permittivity. The principal indices are listed lowest first, and the birefringence is their spread.", "Tensors have x along a and y in the plane of a and b, and a Born tensor is that of the atom at its site's listed position, with a row for each direction of the field. An element's sites are numbered in the structure's order.", "The listed frequencies are harmonic, at Γ and transverse, with each degenerate set given once. Stability away from Γ wasn't calculated.", "The remaining notes are on the crystal's structure and ground state.", "The gap of a halide in r²SCAN+rVV10 is typically 25 to 35% too narrow, by our tests."], "values": {"static_permittivity": 12.8, "electronic_permittivity": 3.7, "ionic_permittivity": 9.11, "refractive_index": 1.92, "principal_refractive_indices": [1.91, 1.929, 1.929], "birefringence": 0.019, "reflectance_below_the_gap": 0.1, "electronic_polarisability_Å3_per_formula_unit": 46.6, "static_permittivity_tensor": [[13.8, 0, 0], [0, 13.8, 0], [0, 0, 10.8]], "electronic_permittivity_tensor": [[3.72, 0, 0], [0, 3.72, 0], [0, 0, 3.65]], "born_charges_e": [{"site": "Cs1", "mean": 1.28, "tensor": [[1.51, 0, 0], [0, 1.51, 0], [0, 0, 0.83]]}, {"site": "Cs2", "mean": 1.32, "tensor": [[1.21, 0, 0], [0, 1.21, 0], [0, 0, 1.55]]}, {"site": "As", "mean": 4.39, "tensor": [[4.41, 0, 0], [0, 4.41, 0], [0, 0, 4.35]]}, {"site": "Cl1", "mean": -1.65, "tensor": [[-0.71, 0, 0], [0, -2.6, -1.65], [0, -1.08, -1.64]]}, {"site": "Cl2", "mean": -1.29, "tensor": [[-1.66, 0.63, -0.86], [0.63, -0.93, 0.49], [-0.91, 0.52, -1.28]]}], "infrared_active_frequencies_cm-1": [48, 50, 68, 71, 73, 108, 126, 139, 141, 159, 160, 182, 260, 287], "permittivity_that_each_adds": [0.3, 0.47, 1.57, 0.65, 0.01, 1.03, 0.64, 1.71, 0.05, 0.87, 0.25, 1.04, 0.43, 0.09], "other_optical_frequencies_cm-1": [47, 55, 65, 76, 88, 106, 106, 125, 156, 180, 259, 319], "highest_polar_longitudinal_frequency_cm-1": 311}, "structure": {"cell": {"a": 7.311, "c": 8.918}, "sites": [["Cs", "1a", 0, 0, 0], ["Cs", "2d", "1/3", "2/3", 0.3239], ["As", "2d", "1/3", "2/3", 0.8124], ["Cl", "3e", 0.5, 0, 0], ["Cl", "6i", 0.1782, 0.8218, 0.6697]], "relaxed_in": "r²SCAN+rVV10", "starting_structure": "a calculated one from the Materials Project"}, "ground_state": {"method": "r²SCAN+rVV10", "program": "dft", "energy_above_hull_meV_per_atom": 0, "magnetic_order": "none"}, "notes_on_the_results": {"notes": ["Of the 9.11 that the ions add to the mean permittivity, 1.71 comes from the vibration at 139 cm⁻¹ (kinetic energy 82% Cl and 18% As), 1.57 from that at 68 cm⁻¹ (52% Cs, 29% Cl and 19% As) and 1.04 from that at 182 cm⁻¹ (50% Cl and 48% As). The lowest vibration that adds 0.1 or more is at 48 cm⁻¹ (95% Cs), and adds 0.30. The polar vibrations' mean frequency, weighted by what each adds and taken over inverse squares, is 91 cm⁻¹.", "The lowest optical vibration's kinetic energy is 82% Cs and 14% Cl, and the highest one's 69% Cl and 31% As.", "The structure's symmetry forbids piezoelectricity.", "The remaining notes are on the crystal's structure and ground state.", "The crystal's relaxation began in space group P321 with 14 atoms in the primitive cell, and ended within 0.03 Å of the higher symmetry of space group P-3m1."]}, "run_times": {"this_property": ["r²SCAN+rVV10 finite-difference Γ-point phonons with their ground state (14 atoms, 36 k-points): 49 s on 16 vCPUs (AMD EPYC).", "r²SCAN DFPT permittivity and Born charges with their ground state (14 atoms, 36 k-points, further k-points of its own for the field's response): 20 s on 16 vCPUs (AMD EPYC).", "Together these used 18 vCPU-minutes."]}}